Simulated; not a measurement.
{"formula": "CaVAs2O7", "space_group": "P2_1/c", "property": "relaxed structure and formation energy", "method": {"name": "r²SCAN+U (U = 1 eV on V)", "program": "dft", "known_error": "On oxides and halides with a U in our tests, it missed measured formation enthalpies by 0.03 eV per atom and volumes by 1% on average. Its competing phases and elements may have used any of our builds. Put on one zero, their energies agreed within 0.13 meV per atom in nine of ten, but about one magnetic run in fifty ended in another state."}, "notes": ["The hull is built from a list of measured and predicted phases of these elements, in the same method. Most of those were relaxed by a learned potential and then loosely by DFT, which in a few left the potential's cell as it was.", "The energies of the metals with a U, and of O₂, F₂ and Cl₂, each have a shift that is fitted to measured formation enthalpies.", "A label such as As1 counts that element's sites, in the structure's order.", "The formation energy is relative to fcc Ca, V's fitted energy, black As (not its usual form) and O₂'s fitted energy.", "In our tests on six oxides and oxyhalides of Ti or V with one d electron, the gap in r²SCAN with a U was 0.1 to 0.7 eV too narrow in three, but about 0.8 too wide in the three whose measured gaps are only 0.1 to 0.2 eV.", "r²SCAN+U can choose the wrong magnetic order, or give one to a crystal that really has none.", "A U can give moments to a compound with one d electron that really has none, as it does the metal SrVO₃, and VO₂, whose ions really pair."], "caution": "Some of these results are doubtful; see the notes after them.", "structure": {"cell": {"a": 8.083, "b": 8.401, "c": 10.384, "beta": 119.64}, "sites": [["Ca", "4e", 0.2408, 0.0678, 0.1039], ["V", "4e", 0.2966, 0.0608, 0.7114], ["As", "4e", 0.0348, 0.7491, 0.7414], ["As", "4e", 0.4335, 0.6959, 0.0352], ["O", "4e", 0.0455, 0.6099, 0.6307], ["O", "4e", 0.1088, 0.5714, 0.2178], ["O", "4e", 0.1829, 0.2559, 0.7731], ["O", "4e", 0.172, 0.7123, 0.9299], ["O", "4e", 0.2576, 0.1616, 0.5657], ["O", "4e", 0.4497, 0.6089, 0.1944], ["O", "4e", 0.4727, 0.6066, 0.6083]], "relaxed_in": "r²SCAN+U (U = 1 eV on V)", "before_relaxation": {"source": "a calculated one from the Materials Project", "space_group": "P2_1/c", "cell": {"a": 8.136, "b": 8.579, "c": 10.653, "beta": 119.27}, "sites": [["Ca", "4e", 0.2407, 0.0679, 0.095], ["V", "4e", 0.2989, 0.0634, 0.7159], ["As", "4e", 0.0518, 0.7382, 0.7496], ["As", "4e", 0.4515, 0.6843, 0.0442], ["O", "4e", 0.0555, 0.6115, 0.6279], ["O", "4e", 0.1333, 0.5789, 0.2429], ["O", "4e", 0.1697, 0.2496, 0.7678], ["O", "4e", 0.187, 0.6808, 0.9309], ["O", "4e", 0.2612, 0.1654, 0.5708], ["O", "4e", 0.4619, 0.5993, 0.2005], ["O", "4e", 0.4727, 0.6154, 0.6073]]}}, "values": {"formation_energy_eV_per_atom": -2.114, "energy_above_hull_meV_per_atom": 59, "band_gap_eV": 2.19, "gap_is_direct": false, "least_direct_gap_eV": 2.23, "density_g_per_cm3": 3.82, "volume_Å3_per_atom": 13.93, "magnetic_order": "antiferromagnetic", "kind_of_order_is_decided_in_this_method": false, "net_moment_μB_per_formula_unit": 0.0, "dimensions_of_bonding": 3, "is_polar": false, "nearest_neighbours_Å": {"V–O": 1.62, "As–O": 1.67, "Ca–O": 2.29}, "neighbours": {"Ca": "6 O at 2.29 to 2.51 Å", "V": "5 O (1 at 1.62 and 4 at 1.91 to 2.13 Å) [VO₅ trigonal bipyramid]", "As1": "4 O at 1.67 to 1.73 Å [AsO₄ tetrahedron, angles 99 to 115°]", "As2": "3 O (1 at 1.75, 1 at 1.79 and 1 at 1.84 Å) [AsO₃ trigonal pyramid]", "O1": "1 As at 1.67 Å and 2 Ca at 2.29 and 2.42 Å", "O2": "1 As at 1.68 Å and 1 V at 1.91 Å (As–O–V 151°)", "O3, O6 and O7": "1 As at 1.69 to 1.79 Å, 1 V at 1.92 to 2.13 Å (As–O–V 119 to 129°) and 1 Ca at 2.36 to 2.51 Å", "O4": "2 As at 1.73 and 1.84 Å (126° apart)", "O5": "1 V at 1.62 Å and 1 Ca at 2.32 Å"}, "shortest_distances_of_other_pairs_Å": {"Ca–V": 3.27, "Ca–Ca": 3.58}, "lowest_mixture_of_other_formulas": [{"formula": "Ca2As2O7", "space_group": "P-1", "share_of_atoms": 0.5, "formation_energy_eV_per_atom": -2.371, "structure_is_by_analogy": true}, {"formula": "V3As2O9", "space_group": "Cm", "share_of_atoms": 0.424, "formation_energy_eV_per_atom": -2.084, "structure_is_from": "the Materials Project"}, {"formula": "As2O3", "space_group": "P2_1/c", "share_of_atoms": 0.076, "formation_energy_eV_per_atom": -1.354, "structure_is_from": "the Materials Project"}], "energy_above_that_mixture_meV_per_atom": 59}, "notes_on_the_results": {"notes": ["DFT reaches this structure both by itself and after a learned potential has taken the relaxation's first steps. No distortion of lower symmetry was looked for, except any that an order of spins or orbitals brings, so the crystal may be unstable against one.", "The lowest orders that were compared lie within 1 meV per magnetic atom of each other, so in this method the crystal would order only below about 10 K, if at all, unless other pairs of spins couple more strongly.", "Through its 6 O, Ca shares edges with 1 Ca and 2 V, and corners with 5 As. Through its 5 O, V shares edges with 2 Ca, and corners with 4 As. Through its 4 O, As1 shares corners with 3 Ca, 2 V and 1 As (As–O–As 126°). Through its 3 O, As2 shares corners with 2 Ca, 2 V and 1 As (As–O–As 126°).", "No other structure of this formula was found to lie lower.", "The magnetic order is undecided, since the lowest states are too close to rank with confidence.", "The gap depends on the order: in r²SCAN+U and on the same k-points, another state, with a net moment of 1.0 μB per formula unit, has a gap that is 0.06 eV narrower.", "Occupations of the d shells' natural orbitals, out of 1 for each spin, with U = 1 eV on V: V, majority 0.98, 0.37, 0.31, 0.27, 0.23 and minority 0.32, 0.26, 0.22, 0.20, 0.08.", "The electrons with a U may settle in several states, and this is the lowest that a search found in this cell.", "The band gap is indirect, from the zone-boundary point k = (0.5, 0, −0.5) to the zone-boundary point k = (0, 0, 0.5). The least direct gap lies at a point near k = (0.33, 0, −0.33). Here k is in the reciprocal axes of the conventional cell."]}, "run_times": {"relaxation_and_ground_state": ["The learned potential PET-OMat, first guess at the structure, which DFT may not use (44 atoms): 15 s on 4 vCPUs (Intel Xeon).", "r²SCAN+U single point, 24 runs (spin-polarised): from 8 s (44 atoms, 16 k-points, light settings) to 69 s (44 atoms, 60 k-points) on 16 vCPUs, summing to 10 min.", "r²SCAN+U single point (44 atoms, 16 k-points, light settings): 32 s on 4 vCPUs (Intel Xeon).", "r²SCAN+U search for the lowest filling of the orbitals, 3 runs (44 atoms, 6 k-points, spin-polarised, light settings): 81 s to 2.3 min each on 4 vCPUs (Intel Xeon), summing to 5.8 min.", "r²SCAN+U relaxation, 2 runs (44 atoms, spin-polarised): 39 s (12 k-points, 9 steps) and 2.3 min (16 k-points, 11 steps) on 16 vCPUs (Intel Xeon).", "r²SCAN+U single point with band energies, 2 runs (44 atoms, 60 k-points, spin-polarised): 2.0 min (bands at 33 k-points) and 3.3 min (bands at 69 k-points) on 16 vCPUs (Intel Xeon).", "Together these used 5.4 vCPU-hours."]}}